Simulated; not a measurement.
{"formula": "Sr2InNbO6", "space_group": "P2_1/c", "property": "the electronic and static permittivities, Born charges and optical vibrations at Γ", "method": {"name": "a repeat of the dielectric response, starting from the crystal as relaxed in r²SCAN", "program": "VASP 6.6.1", "run_in": "r²SCAN", "the_first_calculation_was_run_in": "r²SCAN", "as_run": ["VASP calculated the response to a field from finite fields, and the vibrations at Γ from displacements in r²SCAN, for the crystal as our DFT code relaxed it."], "by_quantity": ["birefringence: r²SCAN, of the electrons alone, at long wavelengths; in size", "refractive index: r²SCAN, of the electrons alone, at long wavelengths"], "the_first_calculation_in_general": "Perturbation theory gives the electronic permittivity and, except in most magnets, the Born charges. Where it can't take the ground state's functional, another stands in. Harmonic vibrations give the ions' part. Against measurements, r²SCAN's electronic permittivity was typically 5% off (HSE06's 2%), at worst 31% high or 66% low, and the top frequency 3%. Across 120 crystals, r²SCAN's static permittivity was typically 4% off below 20, and 21% above. Our DFT code gives the electrons' response and force constants. A repeat uses VASP. Our own scripts take slopes where runs give only forces or Berry phases, impose symmetry and sum rules, find the modes, and apply Gonze and Lee's formulas.", "caveats": ["VASP's response to a field is on a fixed k-mesh, and unlike our DFT code's has no test of its own error."]}, "notes": ["VASP calculated the response to a field from finite fields, and the vibrations at Γ from displacements in r²SCAN, for the crystal as our DFT code relaxed it.", "VASP's response to a field is on a fixed k-mesh, and unlike our DFT code's has no test of its own error. We set its finite fields up to 2.5 times as strong as those from which VASP warns of tunnelling."], "structure": {"cell": {"a": 5.734, "b": 5.769, "c": 9.947, "beta": 125.29}, "sites": [["Sr", "4e", 0.2435, 0.0303, 0.7496], ["In", "2a", 0, 0, 0], ["Nb", "2d", 0.5, 0, 0.5], ["O", "4e", 0.1909, 0.206, 0.4646], ["O", "4e", 0.2579, 0.7257, 0.4623], ["O", "4e", 0.33, 0.0162, 0.2605]], "relaxed_in": "r²SCAN", "starting_structure": "a measured one from the Crystallography Open Database"}, "values": {"electronic_permittivity": 4.31, "static_permittivity": 24.7, "refractive_index": 2.077, "birefringence": 0.009, "lowest_optical_vibration_at_Γ_in_cm⁻¹": 93, "highest_vibration_at_Γ_without_the_longitudinal_shift_in_cm⁻¹": 787, "highest_vibration_at_Γ_with_the_longitudinal_shift_in_cm⁻¹": 787}, "notes_on_the_results": {"notes": ["Electronic permittivity ε∞, with the ions held: 4.31 along b, and from 4.30 to 4.33 in the plane of a and c, with a mean of 4.31. Well below the gap and above the vibrations, the mean gives a refractive index of 2.077, and the birefringence is 0.009.", "Born charges in e, as means over directions: Sr +2.50, In +4.07, Nb +6.63, O1 −2.61 (principal values −4.17, −1.86 and −1.81), O2 −2.62 (principal values −4.22, −1.84 and −1.81), O3 −2.62 (principal values −4.19, −1.92 and −1.74).", "Static permittivity, with the ions free and the cell held: 26.1 along b, and from 22.5 to 25.6 in the plane of a and c, with a mean of 24.7. Of the 20.4 that the ions add to the mean, 2.61 comes from the vibration at 209 cm⁻¹ (kinetic energy 54% O and 42% In), 2.05 from that at 196 cm⁻¹ (49% O, 32% In and 15% Nb) and 1.87 from that at 136 cm⁻¹ (54% Sr, 19% In and 17% O). The lowest vibration that adds 0.1 or more is at 98 cm⁻¹ (84% Sr), and adds 0.31. The polar vibrations' mean frequency, weighted by what each adds and taken over inverse squares, is 182 cm⁻¹.", "Optical vibrations at Γ, without the longitudinal shift, run from 93 to 787 cm⁻¹, and number 57. The lowest one's kinetic energy is 67% Sr, 12% O, 11% In and 11% Nb, and the highest one's 100% O. With the field that a long polar wave brings, the polar vibrations reach 731 cm⁻¹ at most, so the highest frequency is still the 787 of one that isn't polar."]}, "run_times": {"this_calculation": ["VASP, r²SCAN finite-field permittivity and Born charges with their ground state (20 atoms, 48 k-points): 3.6 h on 16 vCPUs (AMD EPYC).", "VASP, r²SCAN forces in one displaced cell for Γ phonons, 30 runs (20 atoms, 36 k-points): 3.0 to 8.8 min each on 16 vCPUs, summing to 2.5 h.", "Together these used 97 vCPU-hours."]}}